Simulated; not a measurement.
{"material": "amorphous Sr₀.₈Ti₀.₂O₁.₂ on GaN", "family": "amorphous insulators on GaN and silicon carbide", "design": {"channel": "GaN", "host": "Sr", "guest": "Ti", "share": 0.2, "nitrogen": 0}, "what": "one periodic stack of amorphous Sr₀.₈Ti₀.₂O₁.₂ and GaN(0001), with two interfaces", "formula": "Ga120Sr40Ti10H18N120O69", "method": "Quenched from the melt with the learned potential PET-MAD, and partly relaxed in r²SCAN with the channel's inner planes held. The barriers use this stack's line-up, HSE06 edges for the channel, and dielectric-dependent PBE0 edges for the vibrating glass. The channel is two mirrored halves, whose backs are capped with hydrogen and face each other across a gap.", "check_against_measurements": {"summary": "Barriers for holes were compared with 18 photoemission values from three groups, mostly of simple oxides on GaN. A change of insulator within one group's values was 0.63 eV off, against 1.03 eV for predicting no change, but among the metal oxides alone it was hardly better than predicting no change. Barriers for electrons failed the same check (1.6 eV off, no better than no change), and oxynitrides, the interface's own dipole and the other properties are unchecked.", "properties": {"barrier for holes": {"bar": "missed, with an error in a change of 0.63 eV, where 0.5 was allowed and predicting no change gives 1.03", "least_change_taken_as_resolved": "0.65 eV"}}, "failed": {"barrier for electrons": "an error in a change of 1.63 eV, against a bar of 0.50 and 1.60 for predicting no change"}}, "known_limit": "Against 12 measured cases on GaN and SiC, ten of this method's conduction edges were within about 0.8 eV, as often high as low. MgO's was about 3 eV too low, and that of an oxide of Al and Ti 1.5 eV too high. So a change in the barrier for electrons between insulators was no better than predicting none.", "caveats": ["By our own rule, a cell is partly crystallised if its cations' strongest Bragg peak is over half a perfect crystal's. Glassy ones have 0.15 to 0.4 of it, and some lie between.", "The hybrid's gaps of these glasses can miss those of real films by about 2 eV either way. Silica's is 9.9 eV against a measured 8.9 (Afanas'ev and Stesmans, 2000), and MgO's barriers on GaN are 2.3 eV for holes and 0.1 for electrons, against a measured 1.2 and 2.8 (Supardan and colleagues, 2019)."], "quench_ps": 13.8, "partly_crystallised": false, "strongest_bragg_peak_of_the_cations": 0.208, "barriers_ev": {"electrons": 1.867, "holes": 0.011}, "r2scan_gap_at_one_k_point_ev": 1.296, "largest_force_left_ev_angstrom": 0.102, "structure_from_learned_potential": {"lattice_angstrom": [[9.567, 5.524, 0.0], [-9.567, 5.524, 0.0], [0.0, 0.0, 51.798]], "sites_fractional": [["Ga", 0.0081, 0.5094, 0.5416], ["Ga", 0.1647, 0.85, 0.5457], ["Ga", 0.9992, 0.0053, 0.5454], ["Ga", 0.1702, 0.3401, 0.5335], ["Ga", 0.3328, 0.6698, 0.5425], ["Ga", 0.3421, 0.1927, 0.5413], ["Ga", 0.4904, 0.482, 0.5397], ["Ga", 0.6611, 0.8316, 0.5433], ["Ga", 0.4951, 0.0035, 0.5433], ["Ga", 0.6728, 0.3328, 0.54], ["Ga", 0.8296, 0.6641, 0.5429], ["Ga", 0.8353, 0.1692, 0.542], ["N", 0.1698, 0.6811, 0.5307], ["N", 0.331, 0.0135, 0.531], ["N", 0.165, 0.1686, 0.5295], ["N", 0.3367, 0.5056, 0.5274], ["N", 0.4981, 0.8371, 0.5299], ["N", 0.512, 0.3337, 0.5261], ["N", 0.6596, 0.6599, 0.5311], ["N", 0.8325, 0.9984, 0.5304], ["N", 0.667, 0.1641, 0.5292], ["N", 0.8382, 0.5038, 0.5293], ["N", 0.9937, 0.8361, 0.5313], ["N", 0.0028, 0.3406, 0.5286], ["Ga", 0.1675, 0.6698, 0.4925], ["Ga", 0.333, 0.001, 0.4927], ["Ga", 0.1659, 0.1637, 0.4909], ["Ga", 0.3358, 0.5033, 0.49], ["Ga", 0.5003, 0.8344, 0.4923], ["Ga", 0.5014, 0.3328, 0.4897], ["Ga", 0.6665, 0.6664, 0.4923], ["Ga", 0.8334, 0.9992, 0.4925], ["Ga", 0.6658, 0.1654, 0.4917], ["Ga", 0.8338, 0.5009, 0.4916], ["Ga", 0.9997, 0.8337, 0.4929], ["Ga", 0.9978, 0.334, 0.4905], ["N", 0.0, 0.5, 0.4792], ["N", 0.1667, 0.8333, 0.4792], ["N", 0.0, 0.0, 0.4792], ["N", 0.1667, 0.3333, 0.4792], ["N", 0.3333, 0.6667, 0.4792], ["N", 0.3333, 0.1667, 0.4792], ["N", 0.5, 0.5, 0.4792], ["N", 0.6667, 0.8333, 0.4792], ["N", 0.5, 0.0, 0.4792], ["N", 0.6667, 0.3333, 0.4792], ["N", 0.8333, 0.6667, 0.4792], ["N", 0.8333, 0.1667, 0.4792], ["Ga", 0.0, 0.5, 0.4414], ["Ga", 0.1667, 0.8333, 0.4414], ["Ga", 0.0, 0.0, 0.4414], ["Ga", 0.1667, 0.3333, 0.4414], ["Ga", 0.3333, 0.6667, 0.4414], ["Ga", 0.3333, 0.1667, 0.4414], ["Ga", 0.5, 0.5, 0.4414], ["Ga", 0.6667, 0.8333, 0.4414], ["Ga", 0.5, 0.0, 0.4414], ["Ga", 0.6667, 0.3333, 0.4414], ["Ga", 0.8333, 0.6667, 0.4414], ["Ga", 0.8333, 0.1667, 0.4414], ["N", 0.1667, 0.6667, 0.429], ["N", 0.3333, 1.0, 0.429], ["N", 0.1667, 0.1667, 0.429], ["N", 0.3333, 0.5, 0.429], ["N", 0.5, 0.8333, 0.429], ["N", 0.5, 0.3333, 0.429], ["N", 0.6667, 0.6667, 0.429], ["N", 0.8333, 1.0, 0.429], ["N", 0.6667, 0.1667, 0.429], ["N", 0.8333, 0.5, 0.429], ["N", 0.0, 0.8333, 0.429], ["N", 1.0, 0.3333, 0.429], ["Ga", 0.1667, 0.6667, 0.3913], ["Ga", 0.3333, 1.0, 0.3913], ["Ga", 0.1667, 0.1667, 0.3913], ["Ga", 0.3333, 0.5, 0.3913], ["Ga", 0.5, 0.8333, 0.3913], ["Ga", 0.5, 0.3333, 0.3913], ["Ga", 0.6667, 0.6667, 0.3913], ["Ga", 0.8333, 1.0, 0.3913], ["Ga", 0.6667, 0.1667, 0.3913], ["Ga", 0.8333, 0.5, 0.3913], ["Ga", 0.0, 0.8333, 0.3913], ["Ga", 1.0, 0.3333, 0.3913], ["N", 0.0, 0.5, 0.3789], ["N", 0.1667, 0.8333, 0.3789], ["N", 0.0, 0.0, 0.3789], ["N", 0.1667, 0.3333, 0.3789], ["N", 0.3333, 0.6667, 0.3789], ["N", 0.3333, 0.1667, 0.3789], ["N", 0.5, 0.5, 0.3789], ["N", 0.6667, 0.8333, 0.3789], ["N", 0.5, 0.0, 0.3789], ["N", 0.6667, 0.3333, 0.3789], ["N", 0.8333, 0.6667, 0.3789], ["N", 0.8333, 0.1667, 0.3789], ["Ga", 0.0, 0.5, 0.3411], ["Ga", 0.1667, 0.8333, 0.3411], ["Ga", 0.0, 0.0, 0.3411], ["Ga", 0.1667, 0.3333, 0.3411], ["Ga", 0.3333, 0.6667, 0.3411], ["Ga", 0.3333, 0.1667, 0.3411], ["Ga", 0.5, 0.5, 0.3411], ["Ga", 0.6667, 0.8333, 0.3411], ["Ga", 0.5, 0.0, 0.3411], ["Ga", 0.6667, 0.3333, 0.3411], ["Ga", 0.8333, 0.6667, 0.3411], ["Ga", 0.8333, 0.1667, 0.3411], ["N", 0.1667, 0.6667, 0.3288], ["N", 0.3333, 1.0, 0.3288], ["N", 0.1667, 0.1667, 0.3288], ["N", 0.3333, 0.5, 0.3288], ["N", 0.5, 0.8333, 0.3288], ["N", 0.5, 0.3333, 0.3288], ["N", 0.6667, 0.6667, 0.3288], ["N", 0.8333, 1.0, 0.3288], ["N", 0.6667, 0.1667, 0.3288], ["N", 0.8333, 0.5, 0.3288], ["N", 0.0, 0.8333, 0.3288], ["N", 1.0, 0.3333, 0.3288], ["H", 0.3333, 1.0, 0.3091], ["H", 0.1667, 0.1667, 0.3091], ["H", 0.3333, 0.5, 0.3091], ["H", 0.5, 0.8333, 0.3091], ["H", 0.6667, 0.6667, 0.3091], ["H", 0.6667, 0.1667, 0.3091], ["H", 0.8333, 0.5, 0.3091], ["H", 0.0, 0.8333, 0.3091], ["H", 1.0, 0.3333, 0.3091], ["Ga", 0.0004, 0.498, 0.9968], ["Ga", 0.1686, 0.8376, 0.9998], ["Ga", 0.9993, 0.9992, 0.0062], ["Ga", 0.1641, 0.3371, 0.9989], ["Ga", 0.3345, 0.6664, 0.0057], ["Ga", 0.329, 0.1654, 0.0003], ["Ga", 0.505, 0.5026, 0.9961], ["Ga", 0.6668, 0.8327, 0.9967], ["Ga", 0.4914, 0.9922, 0.0002], ["Ga", 0.664, 0.3295, 0.0083], ["Ga", 0.8314, 0.6665, 0.9969], ["Ga", 0.8409, 0.1689, 0.9994], ["N", 0.1647, 0.6659, 0.0113], ["N", 0.3325, 0.0023, 0.0137], ["N", 0.1646, 0.1702, 0.0127], ["N", 0.337, 0.4993, 0.0118], ["N", 0.5023, 0.8324, 0.0129], ["N", 0.4971, 0.3328, 0.0124], ["N", 0.6676, 0.6675, 0.0111], ["N", 0.8316, 0.9991, 0.0124], ["N", 0.6658, 0.1606, 0.0114], ["N", 0.8341, 0.4995, 0.0115], ["N", 0.9974, 0.8302, 0.0124], ["N", 0.9997, 0.337, 0.0129], ["Ga", 0.165, 0.6662, 0.0501], ["Ga", 0.3333, 0.0004, 0.0505], ["Ga", 0.1675, 0.1685, 0.0507], ["Ga", 0.3344, 0.4985, 0.0501], ["Ga", 0.5021, 0.8341, 0.0506], ["Ga", 0.4974, 0.334, 0.0507], ["Ga", 0.6667, 0.6668, 0.0487], ["Ga", 0.8312, 0.9993, 0.0504], ["Ga", 0.6668, 0.1635, 0.0506], ["Ga", 0.8365, 0.503, 0.0502], ["Ga", 0.9993, 0.8313, 0.0505], ["Ga", 0.0002, 0.3344, 0.0499], ["N", 0.0, 0.5, 0.0625], ["N", 0.1667, 0.8333, 0.0625], ["N", 0.0, 0.0, 0.0625], ["N", 0.1667, 0.3333, 0.0625], ["N", 0.3333, 0.6667, 0.0625], ["N", 0.3333, 0.1667, 0.0625], ["N", 0.5, 0.5, 0.0625], ["N", 0.6667, 0.8333, 0.0625], ["N", 0.5, 0.0, 0.0625], ["N", 0.6667, 0.3333, 0.0625], ["N", 0.8333, 0.6667, 0.0625], ["N", 0.8333, 0.1667, 0.0625], ["Ga", 0.0, 0.5, 0.1003], ["Ga", 0.1667, 0.8333, 0.1003], ["Ga", 0.0, 0.0, 0.1003], ["Ga", 0.1667, 0.3333, 0.1003], ["Ga", 0.3333, 0.6667, 0.1003], ["Ga", 0.3333, 0.1667, 0.1003], ["Ga", 0.5, 0.5, 0.1003], ["Ga", 0.6667, 0.8333, 0.1003], ["Ga", 0.5, 0.0, 0.1003], ["Ga", 0.6667, 0.3333, 0.1003], ["Ga", 0.8333, 0.6667, 0.1003], ["Ga", 0.8333, 0.1667, 0.1003], ["N", 0.1667, 0.6667, 0.1126], ["N", 0.3333, 1.0, 0.1126], ["N", 0.1667, 0.1667, 0.1126], ["N", 0.3333, 0.5, 0.1126], ["N", 0.5, 0.8333, 0.1126], ["N", 0.5, 0.3333, 0.1126], ["N", 0.6667, 0.6667, 0.1126], ["N", 0.8333, 1.0, 0.1126], ["N", 0.6667, 0.1667, 0.1126], ["N", 0.8333, 0.5, 0.1126], ["N", 0.0, 0.8333, 0.1126], ["N", 1.0, 0.3333, 0.1126], ["Ga", 0.1667, 0.6667, 0.1504], ["Ga", 0.3333, 1.0, 0.1504], ["Ga", 0.1667, 0.1667, 0.1504], ["Ga", 0.3333, 0.5, 0.1504], ["Ga", 0.5, 0.8333, 0.1504], ["Ga", 0.5, 0.3333, 0.1504], ["Ga", 0.6667, 0.6667, 0.1504], ["Ga", 0.8333, 1.0, 0.1504], ["Ga", 0.6667, 0.1667, 0.1504], ["Ga", 0.8333, 0.5, 0.1504], ["Ga", 0.0, 0.8333, 0.1504], ["Ga", 1.0, 0.3333, 0.1504], ["N", 0.0, 0.5, 0.1628], ["N", 0.1667, 0.8333, 0.1628], ["N", 0.0, 0.0, 0.1628], ["N", 0.1667, 0.3333, 0.1628], ["N", 0.3333, 0.6667, 0.1628], ["N", 0.3333, 0.1667, 0.1628], ["N", 0.5, 0.5, 0.1628], ["N", 0.6667, 0.8333, 0.1628], ["N", 0.5, 0.0, 0.1628], ["N", 0.6667, 0.3333, 0.1628], ["N", 0.8333, 0.6667, 0.1628], ["N", 0.8333, 0.1667, 0.1628], ["Ga", 0.0, 0.5, 0.2006], ["Ga", 0.1667, 0.8333, 0.2006], ["Ga", 0.0, 0.0, 0.2006], ["Ga", 0.1667, 0.3333, 0.2006], ["Ga", 0.3333, 0.6667, 0.2006], ["Ga", 0.3333, 0.1667, 0.2006], ["Ga", 0.5, 0.5, 0.2006], ["Ga", 0.6667, 0.8333, 0.2006], ["Ga", 0.5, 0.0, 0.2006], ["Ga", 0.6667, 0.3333, 0.2006], ["Ga", 0.8333, 0.6667, 0.2006], ["Ga", 0.8333, 0.1667, 0.2006], ["N", 0.1667, 0.6667, 0.2129], ["N", 0.3333, 1.0, 0.2129], ["N", 0.1667, 0.1667, 0.2129], ["N", 0.3333, 0.5, 0.2129], ["N", 0.5, 0.8333, 0.2129], ["N", 0.5, 0.3333, 0.2129], ["N", 0.6667, 0.6667, 0.2129], ["N", 0.8333, 1.0, 0.2129], ["N", 0.6667, 0.1667, 0.2129], ["N", 0.8333, 0.5, 0.2129], ["N", 0.0, 0.8333, 0.2129], ["N", 1.0, 0.3333, 0.2129], ["H", 0.3333, 1.0, 0.2326], ["H", 0.1667, 0.1667, 0.2326], ["H", 0.3333, 0.5, 0.2326], ["H", 0.5, 0.8333, 0.2326], ["H", 0.6667, 0.6667, 0.2326], ["H", 0.6667, 0.1667, 0.2326], ["H", 0.8333, 0.5, 0.2326], ["H", 0.0, 0.8333, 0.2326], ["H", 1.0, 0.3333, 0.2326], ["Sr", 0.8536, 0.3471, 0.7734], ["O", 0.3037, 0.054, 0.7975], ["Sr", 0.6289, 0.6959, 0.706], ["Sr", 0.303, 0.383, 0.6596], ["Ti", 0.8206, 0.0297, 0.7526], ["O", 0.0912, 0.4957, 0.7225], ["Sr", 0.6753, 0.0249, 0.6003], ["Sr", 0.4951, 0.8549, 0.8589], ["Sr", 0.148, 0.3182, 0.7319], ["O", 0.3495, 0.9897, 0.8555], ["O", 0.8973, 0.1475, 0.7248], ["O", 0.6714, 0.8521, 0.9626], ["O", 0.8626, 0.1892, 0.5759], ["O", 0.9013, 0.5628, 0.6877], ["Ti", 0.1557, 0.0168, 0.609], ["O", 0.156, 0.3564, 0.9647], ["Sr", 0.144, 0.688, 0.7511], ["O", 0.9162, 0.7978, 0.903], ["O", 0.2875, 0.9906, 0.626], ["O", 0.8394, 0.6542, 0.9624], ["O", 0.1592, 0.884, 0.5808], ["O", 0.6813, 0.8882, 0.8306], ["O", 0.9995, 0.5061, 0.5776], ["O", 0.4486, 0.9514, 0.9664], ["O", 0.9331, 0.9935, 0.7738], ["O", 0.8814, 0.1547, 0.6304], ["Sr", 0.1215, 0.9551, 0.8776], ["O", 0.6386, 0.7125, 0.6385], ["Sr", 0.311, 0.3298, 0.9361], ["O", 0.8188, 0.6334, 0.5799], ["O", 0.0241, 0.936, 0.6338], ["Sr", 0.8117, 0.8179, 0.8609], ["O", 0.6222, 0.449, 0.8527], ["Sr", 0.0351, 0.724, 0.933], ["O", 0.3162, 0.6288, 0.5764], ["Sr", 0.2126, 0.8337, 0.8189], ["Sr", 0.1521, 0.4771, 0.8102], ["O", 0.6818, 0.3412, 0.5761], ["Sr", 0.0704, 0.2693, 0.5982], ["Ti", 0.3427, 0.0236, 0.9491], ["Sr", 0.5027, 0.0997, 0.7716], ["O", 0.6538, 0.3227, 0.8004], ["O", 0.631, 0.0285, 0.8916], ["Sr", 0.8347, 0.8283, 0.604], ["O", 0.2663, 0.965, 0.9172], ["Sr", 0.5896, 0.4378, 0.7667], ["O", 0.8372, 0.4545, 0.6256], ["O", 0.4148, 0.6785, 0.6856], ["O", 0.6393, 0.1762, 0.6331], ["Sr", 0.4812, 0.8925, 0.7152], ["O", 0.6438, 0.2853, 0.7388], ["O", 0.463, 0.0577, 0.6829], ["Sr", 0.445, 0.2601, 0.7096], ["Sr", 0.8804, 0.1044, 0.8173], ["Sr", 0.4389, 0.2199, 0.8306], ["O", 0.5347, 0.6293, 0.8766], ["Sr", 0.7415, 0.5702, 0.6572], ["O", 0.2465, 0.2084, 0.6175], ["Sr", 0.7099, 0.4006, 0.9454], ["O", 0.8393, 0.3054, 0.923], ["O", 0.9934, 0.4904, 0.9611], ["O", 0.3585, 0.6997, 0.821], ["O", 0.5178, 0.1679, 0.9378], ["O", 0.6508, 0.8133, 0.5785], ["Sr", 0.177, 0.3113, 0.8647], ["Sr", 0.8872, 0.7619, 0.7865], ["Sr", 0.5063, 0.5816, 0.8271], ["O", 0.0382, 0.3984, 0.654], ["O", 0.5372, 0.4652, 0.6833], ["Sr", 0.2024, 0.9915, 0.6694], ["O", 0.8709, 0.8048, 0.6903], ["Sr", 0.8399, 0.3453, 0.7111], ["O", 0.354, 0.6058, 0.6347], ["O", 0.6397, 0.6456, 0.7885], ["O", 0.6371, 0.4797, 0.9101], ["Sr", 0.4831, 0.1333, 0.8923], ["O", 0.3005, 0.1506, 0.9655], ["O", 0.4921, 0.8929, 0.637], ["O", 0.9618, 0.3437, 0.8422], ["O", 0.515, 0.4872, 0.9618], ["O", 0.7279, 0.081, 0.7761], ["O", 0.6727, 0.869, 0.7397], ["Ti", 0.8393, 0.4826, 0.5908], ["Ti", 0.5879, 0.0532, 0.661], ["Sr", 0.1535, 0.6018, 0.6812], ["O", 0.0858, 0.3174, 0.9145], ["Sr", 0.8474, 0.4958, 0.8319], ["O", 0.1465, 0.8063, 0.7036], ["Sr", 0.869, 0.2014, 0.8832], ["O", 0.3568, 0.3087, 0.7493], ["O", 0.3881, 0.8558, 0.7575], ["Sr", 0.4733, 0.5844, 0.5964], ["Ti", 0.5005, 0.7444, 0.6526], ["O", 0.8664, 0.1808, 0.9646], ["O", 0.0255, 0.0339, 0.581], ["Ti", 0.5415, 0.4679, 0.8818], ["O", 0.9038, 0.6746, 0.7405], ["Sr", 0.9059, 0.0559, 0.6778], ["Sr", 0.7025, 0.7058, 0.9325], ["Ti", 0.9907, 0.3326, 0.943], ["Sr", 0.1957, 0.1859, 0.7846], ["O", 0.4783, 0.0056, 0.5783], ["Sr", 0.6556, 0.0375, 0.9388], ["O", 0.1929, 0.1906, 0.6883], ["O", 0.9671, 0.7679, 0.8346], ["Ti", 0.9549, 0.7193, 0.707], ["O", 0.1759, 0.8644, 0.9657], ["O", 0.3945, 0.3526, 0.5682], ["O", 0.6417, 0.927, 0.6766], ["O", 0.3716, 0.3011, 0.8857], ["O", 0.0162, 0.5883, 0.7925], ["O", 0.9943, 0.0773, 0.861], ["Sr", 0.2926, 0.7947, 0.6034], ["O", 0.2988, 0.3488, 0.8235], ["Sr", 0.4777, 0.1949, 0.6031], ["Sr", 0.5524, 0.8156, 0.7861], ["Ti", 0.8593, 0.2936, 0.6434], ["O", 0.7736, 0.2056, 0.674], ["O", 0.0497, 0.3006, 0.7776]]}, "structure_after_r2scan": {"lattice_angstrom": [[9.567, 5.524, 0.0], [-9.567, 5.524, 0.0], [0.0, 0.0, 51.798]], "sites_fractional": [["Ga", 0.0066, 0.5067, 0.5419], ["Ga", 0.1641, 0.8481, 0.5454], ["Ga", 0.9967, 0.0014, 0.5456], ["Ga", 0.1704, 0.3387, 0.5346], ["Ga", 0.332, 0.6676, 0.5426], ["Ga", 0.3405, 0.1904, 0.5413], ["Ga", 0.4902, 0.481, 0.5399], ["Ga", 0.6595, 0.8274, 0.5433], ["Ga", 0.4939, 0.0016, 0.5432], ["Ga", 0.6709, 0.3305, 0.5399], ["Ga", 0.8293, 0.6612, 0.5432], ["Ga", 0.8333, 0.1663, 0.5422], ["N", 0.1684, 0.6787, 0.5307], ["N", 0.3301, 0.0117, 0.5308], ["N", 0.1632, 0.1665, 0.5297], ["N", 0.3364, 0.5039, 0.5275], ["N", 0.4973, 0.8351, 0.5299], ["N", 0.5103, 0.3321, 0.526], ["N", 0.6598, 0.6575, 0.5309], ["N", 0.8308, 0.9957, 0.5304], ["N", 0.6658, 0.1625, 0.5291], ["N", 0.8371, 0.5012, 0.5292], ["N", 0.9928, 0.8336, 0.5312], ["N", 0.0023, 0.3382, 0.5289], ["Ga", 0.1673, 0.6695, 0.4927], ["Ga", 0.3329, 0.0011, 0.4927], ["Ga", 0.1655, 0.1638, 0.4912], ["Ga", 0.3354, 0.5028, 0.4903], ["Ga", 0.5002, 0.8342, 0.4924], ["Ga", 0.5014, 0.3328, 0.4899], ["Ga", 0.6665, 0.666, 0.4925], ["Ga", 0.8331, 0.9988, 0.4927], ["Ga", 0.6657, 0.1652, 0.4918], ["Ga", 0.8338, 0.5008, 0.4917], ["Ga", 0.9993, 0.8333, 0.493], ["Ga", 0.9982, 0.3339, 0.491], ["N", 0.0, 0.5, 0.4792], ["N", 0.1667, 0.8333, 0.4792], ["N", 0.0, 0.0, 0.4792], ["N", 0.1667, 0.3333, 0.4792], ["N", 0.3333, 0.6667, 0.4792], ["N", 0.3333, 0.1667, 0.4792], ["N", 0.5, 0.5, 0.4792], ["N", 0.6667, 0.8333, 0.4792], ["N", 0.5, 0.0, 0.4792], ["N", 0.6667, 0.3333, 0.4792], ["N", 0.8333, 0.6667, 0.4792], ["N", 0.8333, 0.1667, 0.4792], ["Ga", 0.0, 0.5, 0.4414], ["Ga", 0.1667, 0.8333, 0.4414], ["Ga", 0.0, 0.0, 0.4414], ["Ga", 0.1667, 0.3333, 0.4414], ["Ga", 0.3333, 0.6667, 0.4414], ["Ga", 0.3333, 0.1667, 0.4414], ["Ga", 0.5, 0.5, 0.4414], ["Ga", 0.6667, 0.8333, 0.4414], ["Ga", 0.5, 0.0, 0.4414], ["Ga", 0.6667, 0.3333, 0.4414], ["Ga", 0.8333, 0.6667, 0.4414], ["Ga", 0.8333, 0.1667, 0.4414], ["N", 0.1667, 0.6667, 0.429], ["N", 0.3333, 1.0, 0.429], ["N", 0.1667, 0.1667, 0.429], ["N", 0.3333, 0.5, 0.429], ["N", 0.5, 0.8333, 0.429], ["N", 0.5, 0.3333, 0.429], ["N", 0.6667, 0.6667, 0.429], ["N", 0.8333, 1.0, 0.429], ["N", 0.6667, 0.1667, 0.429], ["N", 0.8333, 0.5, 0.429], ["N", 0.0, 0.8333, 0.429], ["N", 1.0, 0.3333, 0.429], ["Ga", 0.1667, 0.6667, 0.3913], ["Ga", 0.3333, 1.0, 0.3913], ["Ga", 0.1667, 0.1667, 0.3913], ["Ga", 0.3333, 0.5, 0.3913], ["Ga", 0.5, 0.8333, 0.3913], ["Ga", 0.5, 0.3333, 0.3913], ["Ga", 0.6667, 0.6667, 0.3913], ["Ga", 0.8333, 1.0, 0.3913], ["Ga", 0.6667, 0.1667, 0.3913], ["Ga", 0.8333, 0.5, 0.3913], ["Ga", 0.0, 0.8333, 0.3913], ["Ga", 1.0, 0.3333, 0.3913], ["N", 0.0, 0.5, 0.3789], ["N", 0.1667, 0.8333, 0.3789], ["N", 0.0, 0.0, 0.3789], ["N", 0.1667, 0.3333, 0.3789], ["N", 0.3333, 0.6667, 0.3789], ["N", 0.3333, 0.1667, 0.3789], ["N", 0.5, 0.5, 0.3789], ["N", 0.6667, 0.8333, 0.3789], ["N", 0.5, 0.0, 0.3789], ["N", 0.6667, 0.3333, 0.3789], ["N", 0.8333, 0.6667, 0.3789], ["N", 0.8333, 0.1667, 0.3789], ["Ga", 0.0, 0.5, 0.3411], ["Ga", 0.1667, 0.8333, 0.3411], ["Ga", 0.0, 0.0, 0.3411], ["Ga", 0.1667, 0.3333, 0.3411], ["Ga", 0.3333, 0.6667, 0.3411], ["Ga", 0.3333, 0.1667, 0.3411], ["Ga", 0.5, 0.5, 0.3411], ["Ga", 0.6667, 0.8333, 0.3411], ["Ga", 0.5, 0.0, 0.3411], ["Ga", 0.6667, 0.3333, 0.3411], ["Ga", 0.8333, 0.6667, 0.3411], ["Ga", 0.8333, 0.1667, 0.3411], ["N", 0.1667, 0.6667, 0.3288], ["N", 0.3333, 1.0, 0.3288], ["N", 0.1667, 0.1667, 0.3288], ["N", 0.3333, 0.5, 0.3288], ["N", 0.5, 0.8333, 0.3288], ["N", 0.5, 0.3333, 0.3288], ["N", 0.6667, 0.6667, 0.3288], ["N", 0.8333, 1.0, 0.3288], ["N", 0.6667, 0.1667, 0.3288], ["N", 0.8333, 0.5, 0.3288], ["N", 0.0, 0.8333, 0.3288], ["N", 1.0, 0.3333, 0.3288], ["H", 0.3333, 1.0, 0.3091], ["H", 0.1667, 0.1667, 0.3091], ["H", 0.3333, 0.5, 0.3091], ["H", 0.5, 0.8333, 0.3091], ["H", 0.6667, 0.6667, 0.3091], ["H", 0.6667, 0.1667, 0.3091], ["H", 0.8333, 0.5, 0.3091], ["H", 0.0, 0.8333, 0.3091], ["H", 1.0, 0.3333, 0.3091], ["Ga", 0.0012, 0.496, 0.9963], ["Ga", 0.1696, 0.8369, 0.9995], ["Ga", 0.0003, 0.9988, 0.0055], ["Ga", 0.1657, 0.3364, 0.9985], ["Ga", 0.3356, 0.6667, 0.005], ["Ga", 0.3303, 0.1638, 0.9996], ["Ga", 0.5057, 0.5018, 0.9958], ["Ga", 0.6682, 0.8308, 0.9967], ["Ga", 0.4926, 0.9904, 0.9999], ["Ga", 0.665, 0.3297, 0.0079], ["Ga", 0.8322, 0.6644, 0.9966], ["Ga", 0.8426, 0.1676, 0.999], ["N", 0.1653, 0.6648, 0.0112], ["N", 0.334, 0.0013, 0.0136], ["N", 0.1663, 0.1691, 0.0124], ["N", 0.3376, 0.4995, 0.0116], ["N", 0.5036, 0.8314, 0.013], ["N", 0.4976, 0.3316, 0.0123], ["N", 0.6688, 0.6657, 0.0112], ["N", 0.8327, 0.9982, 0.0125], ["N", 0.6672, 0.1605, 0.0111], ["N", 0.8359, 0.4983, 0.0115], ["N", 0.9984, 0.83, 0.0122], ["N", 0.0011, 0.3358, 0.0127], ["Ga", 0.1651, 0.666, 0.0498], ["Ga", 0.3334, 0.0004, 0.0502], ["Ga", 0.1676, 0.1684, 0.0503], ["Ga", 0.3344, 0.4987, 0.0497], ["Ga", 0.5021, 0.8338, 0.0504], ["Ga", 0.4973, 0.3338, 0.0503], ["Ga", 0.6669, 0.6666, 0.0486], ["Ga", 0.8315, 0.9991, 0.0502], ["Ga", 0.6668, 0.1634, 0.0502], ["Ga", 0.8367, 0.5029, 0.0499], ["Ga", 0.9992, 0.8313, 0.0501], ["Ga", 0.0004, 0.3343, 0.0496], ["N", 0.0, 0.5, 0.0625], ["N", 0.1667, 0.8333, 0.0625], ["N", 0.0, 0.0, 0.0625], ["N", 0.1667, 0.3333, 0.0625], ["N", 0.3333, 0.6667, 0.0625], ["N", 0.3333, 0.1667, 0.0625], ["N", 0.5, 0.5, 0.0625], ["N", 0.6667, 0.8333, 0.0625], ["N", 0.5, 0.0, 0.0625], ["N", 0.6667, 0.3333, 0.0625], ["N", 0.8333, 0.6667, 0.0625], ["N", 0.8333, 0.1667, 0.0625], ["Ga", 0.0, 0.5, 0.1003], ["Ga", 0.1667, 0.8333, 0.1003], ["Ga", 0.0, 0.0, 0.1003], ["Ga", 0.1667, 0.3333, 0.1003], ["Ga", 0.3333, 0.6667, 0.1003], ["Ga", 0.3333, 0.1667, 0.1003], ["Ga", 0.5, 0.5, 0.1003], ["Ga", 0.6667, 0.8333, 0.1003], ["Ga", 0.5, 0.0, 0.1003], ["Ga", 0.6667, 0.3333, 0.1003], ["Ga", 0.8333, 0.6667, 0.1003], ["Ga", 0.8333, 0.1667, 0.1003], ["N", 0.1667, 0.6667, 0.1126], ["N", 0.3333, 1.0, 0.1126], ["N", 0.1667, 0.1667, 0.1126], ["N", 0.3333, 0.5, 0.1126], ["N", 0.5, 0.8333, 0.1126], ["N", 0.5, 0.3333, 0.1126], ["N", 0.6667, 0.6667, 0.1126], ["N", 0.8333, 1.0, 0.1126], ["N", 0.6667, 0.1667, 0.1126], ["N", 0.8333, 0.5, 0.1126], ["N", 0.0, 0.8333, 0.1126], ["N", 1.0, 0.3333, 0.1126], ["Ga", 0.1667, 0.6667, 0.1504], ["Ga", 0.3333, 1.0, 0.1504], ["Ga", 0.1667, 0.1667, 0.1504], ["Ga", 0.3333, 0.5, 0.1504], ["Ga", 0.5, 0.8333, 0.1504], ["Ga", 0.5, 0.3333, 0.1504], ["Ga", 0.6667, 0.6667, 0.1504], ["Ga", 0.8333, 1.0, 0.1504], ["Ga", 0.6667, 0.1667, 0.1504], ["Ga", 0.8333, 0.5, 0.1504], ["Ga", 0.0, 0.8333, 0.1504], ["Ga", 1.0, 0.3333, 0.1504], ["N", 0.0, 0.5, 0.1628], ["N", 0.1667, 0.8333, 0.1628], ["N", 0.0, 0.0, 0.1628], ["N", 0.1667, 0.3333, 0.1628], ["N", 0.3333, 0.6667, 0.1628], ["N", 0.3333, 0.1667, 0.1628], ["N", 0.5, 0.5, 0.1628], ["N", 0.6667, 0.8333, 0.1628], ["N", 0.5, 0.0, 0.1628], ["N", 0.6667, 0.3333, 0.1628], ["N", 0.8333, 0.6667, 0.1628], ["N", 0.8333, 0.1667, 0.1628], ["Ga", 0.0, 0.5, 0.2006], ["Ga", 0.1667, 0.8333, 0.2006], ["Ga", 0.0, 0.0, 0.2006], ["Ga", 0.1667, 0.3333, 0.2006], ["Ga", 0.3333, 0.6667, 0.2006], ["Ga", 0.3333, 0.1667, 0.2006], ["Ga", 0.5, 0.5, 0.2006], ["Ga", 0.6667, 0.8333, 0.2006], ["Ga", 0.5, 0.0, 0.2006], ["Ga", 0.6667, 0.3333, 0.2006], ["Ga", 0.8333, 0.6667, 0.2006], ["Ga", 0.8333, 0.1667, 0.2006], ["N", 0.1667, 0.6667, 0.2129], ["N", 0.3333, 1.0, 0.2129], ["N", 0.1667, 0.1667, 0.2129], ["N", 0.3333, 0.5, 0.2129], ["N", 0.5, 0.8333, 0.2129], ["N", 0.5, 0.3333, 0.2129], ["N", 0.6667, 0.6667, 0.2129], ["N", 0.8333, 1.0, 0.2129], ["N", 0.6667, 0.1667, 0.2129], ["N", 0.8333, 0.5, 0.2129], ["N", 0.0, 0.8333, 0.2129], ["N", 1.0, 0.3333, 0.2129], ["H", 0.3333, 1.0, 0.2326], ["H", 0.1667, 0.1667, 0.2326], ["H", 0.3333, 0.5, 0.2326], ["H", 0.5, 0.8333, 0.2326], ["H", 0.6667, 0.6667, 0.2326], ["H", 0.6667, 0.1667, 0.2326], ["H", 0.8333, 0.5, 0.2326], ["H", 0.0, 0.8333, 0.2326], ["H", 1.0, 0.3333, 0.2326], ["Sr", 0.8611, 0.3259, 0.7726], ["O", 0.3083, 0.0368, 0.7964], ["Sr", 0.5915, 0.6336, 0.7114], ["Sr", 0.2871, 0.352, 0.6594], ["Ti", 0.8237, 0.0047, 0.7523], ["O", 0.0836, 0.4731, 0.723], ["Sr", 0.6663, 0.0111, 0.6002], ["Sr", 0.5005, 0.8358, 0.858], ["Sr", 0.1434, 0.2967, 0.7309], ["O", 0.3527, 0.9748, 0.8549], ["O", 0.8928, 0.1237, 0.7244], ["O", 0.6743, 0.8452, 0.9626], ["O", 0.854, 0.1816, 0.5762], ["O", 0.8844, 0.5319, 0.6871], ["Ti", 0.1493, 0.0073, 0.6093], ["O", 0.1602, 0.3526, 0.9643], ["Sr", 0.1438, 0.6715, 0.7501], ["O", 0.9208, 0.7906, 0.9032], ["O", 0.2812, 0.9827, 0.6262], ["O", 0.8412, 0.6473, 0.9624], ["O", 0.1591, 0.883, 0.5803], ["O", 0.6864, 0.866, 0.8299], ["O", 0.9933, 0.498, 0.5777], ["O", 0.4512, 0.9442, 0.9663], ["O", 0.9411, 0.9711, 0.7726], ["O", 0.8673, 0.1337, 0.6309], ["Sr", 0.1262, 0.9417, 0.8768], ["O", 0.6244, 0.6916, 0.6376], ["Sr", 0.3156, 0.3249, 0.9352], ["O", 0.8183, 0.6281, 0.5798], ["O", 0.017, 0.9241, 0.634], ["Sr", 0.8145, 0.7993, 0.8608], ["O", 0.625, 0.4253, 0.8531], ["Sr", 0.0381, 0.7192, 0.9327], ["O", 0.3114, 0.624, 0.5762], ["Sr", 0.2135, 0.815, 0.8185], ["Sr", 0.1571, 0.4598, 0.8093], ["O", 0.6748, 0.3355, 0.5758], ["Sr", 0.0567, 0.2546, 0.5999], ["Ti", 0.3473, 0.0178, 0.9485], ["Sr", 0.5094, 0.0747, 0.7721], ["O", 0.6607, 0.3036, 0.7994], ["O", 0.6355, 0.0126, 0.8912], ["Sr", 0.8241, 0.8158, 0.6051], ["O", 0.2711, 0.9549, 0.917], ["Sr", 0.604, 0.4195, 0.7646], ["O", 0.8228, 0.4367, 0.6254], ["O", 0.4136, 0.6628, 0.6876], ["O", 0.6266, 0.1571, 0.6327], ["Sr", 0.5007, 0.8875, 0.7158], ["O", 0.6289, 0.2429, 0.7375], ["O", 0.4417, 0.0246, 0.6823], ["Sr", 0.4329, 0.2274, 0.709], ["Sr", 0.8879, 0.0838, 0.8167], ["Sr", 0.4449, 0.2029, 0.8291], ["O", 0.5407, 0.6131, 0.8752], ["Sr", 0.7251, 0.5499, 0.6577], ["O", 0.2398, 0.1995, 0.6167], ["Sr", 0.7165, 0.392, 0.9445], ["O", 0.8425, 0.2938, 0.9224], ["O", 0.9932, 0.4832, 0.9608], ["O", 0.3624, 0.6821, 0.8209], ["O", 0.522, 0.1593, 0.937], ["O", 0.6439, 0.801, 0.5782], ["Sr", 0.1817, 0.2957, 0.8635], ["Sr", 0.8848, 0.7382, 0.7865], ["Sr", 0.5096, 0.5612, 0.8265], ["O", 0.0198, 0.3749, 0.656], ["O", 0.5156, 0.4302, 0.6818], ["Sr", 0.1864, 0.9609, 0.6702], ["O", 0.8301, 0.7534, 0.6916], ["Sr", 0.8331, 0.3206, 0.7109], ["O", 0.3399, 0.583, 0.637], ["O", 0.6382, 0.6208, 0.7876], ["O", 0.6417, 0.4731, 0.9104], ["Sr", 0.4865, 0.1169, 0.8913], ["O", 0.3075, 0.1484, 0.9649], ["O", 0.4768, 0.8684, 0.6362], ["O", 0.9678, 0.3234, 0.8416], ["O", 0.5152, 0.4856, 0.9618], ["O", 0.7329, 0.0564, 0.776], ["O", 0.6763, 0.8444, 0.7395], ["Ti", 0.8329, 0.4736, 0.591], ["Ti", 0.5685, 0.0277, 0.6599], ["Sr", 0.1468, 0.5828, 0.6818], ["O", 0.0876, 0.3053, 0.9145], ["Sr", 0.8512, 0.475, 0.8314], ["O", 0.1165, 0.7762, 0.7053], ["Sr", 0.8742, 0.184, 0.8828], ["O", 0.3662, 0.3098, 0.747], ["O", 0.3897, 0.8306, 0.7569], ["Sr", 0.4593, 0.5705, 0.5978], ["Ti", 0.492, 0.7249, 0.6539], ["O", 0.8685, 0.1723, 0.9645], ["O", 0.0151, 0.0233, 0.5812], ["Ti", 0.5459, 0.4524, 0.8816], ["O", 0.8642, 0.616, 0.7409], ["Sr", 0.887, 0.0238, 0.6788], ["Sr", 0.7051, 0.6984, 0.9322], ["Ti", 0.9937, 0.3238, 0.9424], ["Sr", 0.2047, 0.1729, 0.7828], ["O", 0.4738, 0.001, 0.578], ["Sr", 0.6588, 0.0281, 0.9383], ["O", 0.1786, 0.1593, 0.6885], ["O", 0.9679, 0.7465, 0.8346], ["Ti", 0.925, 0.6787, 0.708], ["O", 0.1782, 0.862, 0.9656], ["O", 0.3905, 0.3501, 0.5679], ["O", 0.6299, 0.9087, 0.6744], ["O", 0.3748, 0.2894, 0.8861], ["O", 0.019, 0.5693, 0.792], ["O", 0.9986, 0.0606, 0.8607], ["Sr", 0.2859, 0.7877, 0.6034], ["O", 0.3021, 0.3287, 0.8226], ["Sr", 0.4728, 0.1881, 0.6039], ["Sr", 0.5538, 0.7928, 0.7857], ["Ti", 0.8426, 0.2707, 0.6445], ["O", 0.7535, 0.18, 0.6743], ["O", 0.0531, 0.2796, 0.7775]]}, "definitions": "The barrier for holes is the channel's valence edge less the insulator's, and that for electrons is the insulator's conduction edge less the channel's. By our own rule, the glass's valence edge passes over one filled level for every 20 anions, which in oxides usually puts it 0.2 to 0.7 eV under the highest, and with nitrogen can put it further. Its conduction edge passes over up to as many empty levels that are spread over fewer than ten atoms.", "run_times": ["r²SCAN and HSE06 on the channel's crystal (4 atoms): 11 s on 16 vCPUs (Intel Xeon).", "melt, quench and vibrations of the glass with PET-MAD, 6 runs (99 atoms): 885 to 2,100 s each on 4 vCPUs (AMD EPYC, Intel Xeon).", "r²SCAN relaxation of the glass in the DFT code, 6 runs (99 atoms): 234 to 1,157 s each on 16 vCPUs (AMD EPYC, Intel Xeon).", "levels of the glass in the DFT code, once with HSE06 and twice with dielectric-dependent PBE0, 6 runs (99 atoms): 271 to 431 s each on 16 vCPUs (AMD EPYC).", "melt and quench of the insulator on the channel with PET-MAD, 10 runs (287 atoms): 974 to 1,603 s each on 16 vCPUs (AMD EPYC, Intel Xeon).", "r²SCAN relaxation of the stack in the DFT code, 10 runs (377 atoms): 623 to 3,344 s each on 16 vCPUs (AMD EPYC, Intel Xeon)."]}